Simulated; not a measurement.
{"molecule": "CBrI3", "what": "The cross section and rate for the ionisation of bromotriiodomethane by electrons, with its polarisability, in the gas", "formula": "CBrI3", "about": "Each species is calculated as one molecule in vacuum, in its lowest form found. Molecules are chosen to fill series, and some have never been made.", "series": ["The ions of MBrI3, in the gas", "The ions of CI3X, in the gas", "The ions of CBrX3, in the gas", "The ions of CBr₄₋ₙIₙ, in the gas", "The ions of CBrIₙ, in the gas"], "method": {"structure": "The lowest form found of the neutral, a singlet, from starts that the learned potential OrbMol-v2 proposed. It was relaxed in ωB97X-D3(BJ), in PySCF.", "cross_section": "The binary-encounter-Bethe (BEB) model of Kim and Rudd (Phys. Rev. A 50, 3954), a formula with no fitted constant, on the binding and kinetic energies of Hartree–Fock orbitals from PySCF 2.15.1. Those are in def2-TZVP. The level with the largest share (91%) of the orbital that ωB97X-D3(BJ)'s ion lacks is moved to ωB97M-V's vertical ionisation energy, as is any that lies above that, and the others keep Hartree–Fock's energies, which are often too deep. The rates depend strongly on those levels, so they're rougher than the peak. It's the total over all the ions that a collision gives, but leaves out excitation followed by autoionisation. Orbitals of like energies are listed together. Atoms beyond Ne have that basis uncontracted, and SBKJC core potentials, after Huo and Kim (Chem. Phys. Lett. 319, 576). Ionisation from those cores is left out.", "on_G₀W₀'s_levels": "The same sum, on ωB97X-D3(BJ)'s orbitals in that basis, with their binding energies from PySCF's G₀W₀ (density-fitted, by analytic continuation), and with no level moved. Each estimates a band of the photoelectron spectrum, without spin–orbit coupling, though beyond about 20 eV a real band often breaks up into satellites. Levels that DFT puts deeper than 40 eV only keep DFT's energies, and are marked so. A level's make-up is Löwdin's, in the free atoms' orbitals.", "dipole_and_polarisability": "ωB97M-V without its VV10 term, in PySCF, with all electrons in x2c-TZVPPall and diffuse functions. The polarisability is the electronic part alone, from the dipole in small static fields."}, "checks_against_measurements": ["On 13 measured peak cross sections of main-group molecules (etchants, CO2 and halides of Si, Ga, Ge and Sn), BEB on Hartree–Fock's levels is off by a mean of 1.54 Å² (20.6%), and it misses the limits that were set beforehand (20% in values, 50% in their differences, and 85% of those with the right sign). Its mean signed error is -9.8%, and its largest is 3.71 Å². Its differences between related molecules are 38% off, and 10 of the 11 that are clearly not zero have the right sign. On those 13, BEB on G₀W₀'s levels is off by 22.7%, and misses the limits too. On 7 more (alcohols, oxides of nitrogen and C2H2), which are too few to judge, the two are off by 12.5% and 20.6%, or 16.1% and 19.5% with a rough value for SiMe4.", "The rates, and the cross sections away from the peak, aren't checked.", "On 240 measured photoelectron bands up to 20 eV, of 50 small closed-shell molecules with no metal (matched in order), G₀W₀ is off by a mean of 0.24 eV (1.6%) and at most 1.0 eV, which passes the limit of 3% that was set beforehand. On 58 measured first bands of closed shells, many with heavy atoms, G₀W₀ is off by a mean of 0.15 eV (1.3%) and at most 0.5 eV, which passes the limit of 3% that was set beforehand. Radicals' aren't checked.", "On 16 measured polarisabilities (of hydrides, halides, three metallocenes and OsO4), ωB97M-V is off by a mean of 0.31 Å³ (3.6%), which passes the limit of 6% that was set beforehand, as do its trends. It had no case like this one, so this counts as unchecked."], "vertical_ionisation_energy_eV": {"ωB97M-V": 9.15, "PBE0-D3(BJ)": 8.77, "r²SCAN-D4": 8.61, "B2GP-PLYP-D3(BJ)": 8.93, "CCSD(T)": 9.06}, "Hartree–Fock_orbitals_[binding_eV,kinetic_eV,electrons]": [[9.7, 15.1, 2, "moved to the ionisation energy"], [10.0, 15.5, 4], [10.8, 15.1, 2], [10.8, 17.0, 4], [12.0, 15.8, 4], [15.0, 18.6, 4], [15.3, 21.0, 2], [20.4, 23.9, 2], [24.9, 11.7, 4], [27.2, 15.6, 2], [30.9, 18.6, 2], [310.9, 436.5, 2]], "BEB_cross_section_Å²": {"10 eV": 0.205, "12 eV": 2.02, "15 eV": 5.72, "20 eV": 11.1, "30 eV": 17.0, "50 eV": 20.6, "70 eV": 20.5, "100 eV": 18.9, "200 eV": 13.8, "500 eV": 7.63, "1000 eV": 4.51}, "its_peak": {"eV": 58, "Å²": 20.8}, "BEB_rate_coefficient_for_Maxwellian_electrons_m³_per_s": {"kT = 2 eV": {"value": 9.9e-16, "with_the_methods'_highest_and_lowest_ionisation_energies": [9.9e-16, 1.1e-15]}, "kT = 3 eV": {"value": 7.2e-15, "with_the_methods'_highest_and_lowest_ionisation_energies": [7.2e-15, 7.8e-15]}, "kT = 5 eV": {"value": 4.1e-14, "with_the_methods'_highest_and_lowest_ionisation_energies": [4.1e-14, 4.3e-14]}, "kT = 10 eV": {"value": 1.8e-13, "with_the_methods'_highest_and_lowest_ionisation_energies": [1.8e-13, 1.9e-13]}}, "on_G₀W₀'s_levels": {"G₀W₀_levels_[binding_eV,kinetic_eV,electrons,make-up]": [[9.3, 15.3, 2, "100% I 5p"], [9.6, 16.0, 4, "87% I 5p"], [10.3, 17.3, 4, "70% I 5p, 26% Br 4p"], [10.4, 15.3, 2, "88% I 5p"], [11.3, 15.3, 4, "52% I 5p, 46% Br 4p"], [14.0, 19.3, 4, "40% I 5p, 35% C 2p"], [14.4, 21.6, 2, "35% C 2p, 31% Br 4p"], [18.4, 25.6, 2, "41% I 5s, 23% C 2s"], [21.7, 11.9, 4, "82% I 5s"], [23.4, 15.4, 2, "37% Br 4s, 37% I 5s"], [26.2, 18.7, 2, "42% Br 4s, 30% C 2s"], [284.7, 436.0, 2, "100% C 1s", "DFT's"]], "BEB_cross_section_Å²": {"10 eV": 0.33, "12 eV": 2.72, "15 eV": 6.89, "20 eV": 12.6, "30 eV": 19.1, "50 eV": 22.8, "70 eV": 22.5, "100 eV": 20.6, "200 eV": 15.0, "500 eV": 8.21, "1000 eV": 4.84}, "its_peak": {"eV": 56, "Å²": 22.9}, "BEB_rate_coefficient_for_Maxwellian_electrons_m³_per_s": {"kT = 2 eV": 1.2e-15, "kT = 3 eV": 8.7e-15, "kT = 5 eV": 4.8e-14, "kT = 10 eV": 2e-13}, "agreement": "Its first level, at 9.34 eV, is 1% below ωB97M-V's vertical ionisation energy without its spin–orbit shift. Its peak is 10% above that on Hartree–Fock's levels, and its rate at kT = 3 eV is 20% above theirs."}, "in_ωB97M-V": {"dipole_moment_D": 0.3, "mean_polarisability_Å³": 20.0}, "atoms_in_ωB97X-D3(BJ)_Å": "C 0.000 0.000 0.000; Br 1.395 -1.062 -0.785; I 0.655 2.007 0.180; I -0.468 -0.761 1.922; I -1.721 -0.077 -1.235", "run_times": ["ωB97X-D3(BJ) relaxations of a neutral species, with its vibrations, and its single points in four functionals and with spin–orbit coupling, and its ions at that structure, its Hartree–Fock orbitals and its dipole in small fields, in PySCF (5 atoms): 979 s on 8 vCPUs (AMD EPYC).", "ωB97X-D3(BJ) single points of a neutral and its cation, with the neutral's Hartree–Fock orbitals and G0W0 levels, in PySCF (5 atoms): 96 s on 8 vCPUs (Intel Xeon)."]}